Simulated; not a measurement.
{"formula": "Ag2TcBr6", "space_group": "R-3", "property": "orbital make-up of the electronic states", "method": {"name": "r²SCAN+rVV10, with Löwdin's projections of the states", "program": "our DFT code", "known_error": "In our tests on 61 crystals, our DFT code and VASP agreed within 0.05 eV on a centre and 1 point on a share nine times in ten, but another choice of orbitals often changes a share by 10 to 60% of itself, and typically moves a centre by 0.1 eV, or by 0.3 for an early metal's d and 0.7 for a metal's p."}, "notes": ["Our DFT code projects the states on free atoms' orbitals, made orthogonal by Löwdin's method, and our own script averages over energy, so counts and shares are approximate.", "A shell's centre is the mean energy of the middle 80% of its filled states, over all its element's atoms, and its marks are the means around their 10% and 90% points. Its count includes its share of the bonds, so a formally empty shell has one too.", "Energies are from the valence-band top, and states are counted down to −12 eV, or −17 for Br 4p. A shell may have gaps between its marks, so its centre is a mean and needn't be a level. Weight in a distant band can pull a mark far out, and the centre too.", "The shares of the highest filled and the lowest empty state are means over any states that are degenerate with them. Those within 0.3 eV can differ, since a flatter band nearby can outweigh that state.", "The rest of the states lies in shells that aren't named, such as most elements' outer s, or in no orbital, as between the atoms. Most metals' empty p shells aren't projected on, so their neighbours' counts and shares take in part of that weight.", "These states are calculated without spin–orbit coupling, which would split Br 4p.", "The remaining notes are on the crystal's structure and ground state.", "Without a U, the gap in r²SCAN+rVV10 of a compound with moments on an open d shell can be several times too narrow.", "r²SCAN+rVV10 can choose the wrong magnetic order, or give one to a crystal that really has none."], "caution": "The crystal's structure or ground state is in some doubt; see the notes after the results.", "values": {"filled_shells": {"Ag 4d": {"electrons_per_atom": 9.9, "centre_eV": -2.05, "lower_mark_eV": -3.4, "upper_mark_eV": -0.5}, "Tc 4d": {"electrons_per_atom": 5.3, "centre_eV": -3.15, "lower_mark_eV": -4.6, "upper_mark_eV": -0.8}, "Br 4p": {"electrons_per_atom": 5.3, "centre_eV": -2.54, "lower_mark_eV": -4.4, "upper_mark_eV": -0.4}}, "shares_within_0.3_eV_of_the_valence_band_top_percent": {"Br 4p": 63, "Ag 4d": 32, "Tc 4d": 4, "the rest": 1}, "shares_within_0.3_eV_of_the_conduction_band_bottom_percent": {"Tc 4d": 77, "Br 4p": 18, "Ag 4d": 1, "the rest": 5}, "shares_of_the_highest_filled_state_percent": {"Br 4p": 66, "Ag 4d": 29, "Tc 4d": 4, "the rest": 1}, "shares_of_the_lowest_empty_state_percent": {"Tc 4d": 82, "Br 4p": 11, "Ag 4d": 1, "the rest": 6}}, "structure": {"cell": {"a": 6.854, "c": 17.69}, "sites": [["Ag", "6c", 0, 0, 0.3045], ["Tc", "3a", 0, 0, 0], ["Br", "18f", 0.0324, 0.3139, 0.0833]], "relaxed_in": "r²SCAN+rVV10", "starting_structure": "a calculated one, made by putting other elements into a structure from the Materials Project or the Crystallography Open Database and relaxing it with the learned potential PET-OMat"}, "ground_state": {"method": "r²SCAN+rVV10", "program": "our DFT code", "energy_above_hull_meV_per_atom": 0, "magnetic_order": "antiferromagnetic"}, "notes_on_the_results": {"notes": ["The remaining notes are on the crystal's structure and ground state.", "The crystal's relaxation moved far from the starting structure.", "A non-collinear magnetic order, of which none was calculated, is likely to be lower.", "In its magnetic order, a distortion shifts atoms by up to 0.01 Å, which is averaged out in the structure that is given."]}, "run_times": {"this_property": ["Our DFT code, r²SCAN+rVV10 single point with density of states (18 atoms, 48 k-points, 384-point k-mesh for the density of states, spin-polarised): 3.3 min on 16 vCPUs (Intel Xeon)."]}}